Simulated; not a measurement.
{"property": "hyperfine couplings of a paramagnetic defect, as ESR and ENDOR would see them", "host": "monoclinic HfO₂", "formula": "HfO2", "defect": "Pb on a site of Hf", "symbol": "Pb_Hf", "charge": 1, "spin_S": "1/2", "method": "Every coupling is calculated by DFT, and not measured, in the plane-wave PAW program VASP 6.6.1 (a patched build), with the tensors as in Szász, Hornos, Marsman and Gali (Phys. Rev. B 88, 075202). Each is under its method's name: the screened hybrid HSE06; DD-PBE0, an unscreened hybrid with a share of 1/ε∞ = 0.22 of exact exchange (with ε∞ from r²SCAN in our DFT code); the meta-GGA r²SCAN; or the GGA PBEsol. With less exact exchange a trapped carrier tends to spread further. The cell has 144 sites, on r²SCAN's lattice from our DFT code, with the Γ point alone, a cutoff of 400 eV and the PAW files Hf_sv, O and Pb_d. The starting structure and the spin came from an earlier search over sites, shapes and spins, in r²SCAN and HSE06 in our DFT code. Further HSE06 relaxations in that program led to a lower state, which is the one used here. HSE06 relaxed it at that spin, aiming at forces under 0.05 eV/Å. Each method was then made self-consistent at that one structure and spin, from HSE06's orbitals. The contact term includes VASP's perturbative term for the core's polarisation at O, which VASP finds with a GGA's potential in every method. It leaves out the frozen core's polarisation at Hf and Pb. No quadrupole coupling is given for Hf, as the field gradient there depends too much on the PAW file or on spin–orbit coupling. The calculation is scalar-relativistic, with no spin–orbit coupling, and so has no g shift and no orbital term. It has no vibrations either. Nuclear spins, moments and abundances are from EasySpin's table, after Stone (IAEA INDC(NDS)-0658 and 0650).", "lab_check": "For nuclei other than transition-metal guests' own, the method passed its check against 73 measured couplings of 45 centres: HSE06's median error in a coupling's size was 7%, with 65 within 30%. DD-PBE0's was 7%, r²SCAN's 10% and PBEsol's 19%. HSE06's median error in 16 measured quadrupole couplings' sizes was 8%, and 58 of 71 centres had the point group of their source's model. Signs weren't checked, and many of the measured values were read from abstracts or from others' tables. Another 8 measured centres have no finished calculation.", "known_error": "In tests in HSE06 on a few centres, the largest coupling of the atom with the most spin changed by up to 7% in a cell twice as large (5 centres, in SiC, AlN, Si₃N₄ and HfO₂), by up to 3% with a higher cutoff and finer grids (9 centres), and by under 1% when relaxed further (10). In the first two of those tests, weaker couplings changed by up to 11% and 6%. All of those were at the Γ point. For five more centres in smaller cells of InGaZnO₄, In₂O₃ and ZnO, three of them at a mean-value point, the higher cutoff and finer grids changed none by over 4%. In narrower gaps the spin reaches further, and the errors are larger: for Se⁺ in Si, in PBEsol, 512 sites on a mesh changed the nearest Si's coupling by about 20%, and a weaker one by over a factor of two. Each PAW file was tested on a few small radicals or free ions, against all-electron X2C in PySCF in the same functional, with the coupling's operator by our own code. Each isotope below has VASP's error in a for the worst test with s-like spin, and for the worst with pure p or d spin, whose a comes from polarisation alone, where there was such a test. Those errors are percentages of the all-electron HSE06 value, and a positive one lies on the side away from zero. With p or d spin, much of r²SCAN's and PBEsol's difference from HSE06 in a is this error in the core's treatment, so b and the atoms' spins compare the functionals more fairly. The field gradients weren't tested in that way. Quadrupole couplings of B, Zn, Ga, Ge and In may be somewhat off. Searching 47 defects again, with three times the random moves, found a state that was over 0.1 eV lower at 5 of their 154 stable charges (3%), all in oxides.", "definitions": "Couplings are for H = S·A·I, with the state's whole spin S, and include the sign of the isotope's magnetic moment. The isotropic part a is the contact term. The axial part b is half of the dipolar principal value of largest size, so an axial tensor has a + 2b along its axis and a − b across it. At g = 2, 28.0 MHz splits a line by 1 mT. Vzz is the electric field gradient's principal value of largest size, and η is |Vxx − Vyy|/|Vzz|. In the methods other than HSE06, b and Vzz are from the principal values whose axes lie nearest to HSE06's. An atom's spin is the net spin, in electrons, of all the space that is nearer to it than to any other atom, so a vacancy's is shared among its neighbours. The parts by angular momentum are those within its PAW sphere, which misses much of a diffuse orbital and can take in some of a neighbour's. Places are in Å from the defect's middle. They and the axes are in the Cartesian frame of the primitive cell below. A small v is a vacancy.", "structure_in_HSE06": {"in_words": "One Pb lies on a 7-fold site of Hf, with 7 O at 2.08 to 2.47 Å.", "atoms_as_element_x_y_z_spin": ["Pb 0.00 0.00 0.00 0.00", "O 1.79 1.00 0.40 0.02", "O 1.16 -1.63 -0.66 0.02", "O -0.70 1.43 -1.42 0.00", "O -1.51 -1.21 1.03 0.01", "O -1.10 1.51 1.25 0.00", "O -1.16 -1.14 -1.67 0.00", "O 0.79 -0.76 2.21 0.54", "O 0.40 -1.46 4.41 0.39"]}, "spin_on_all_atoms_by_element": {"HSE06": {"Hf": -0.04, "O": 1.04, "Pb": 0.0}, "DD-PBE0": {"Hf": -0.04, "O": 1.04, "Pb": 0.0}, "r²SCAN": {"Hf": -0.04, "O": 1.04, "Pb": 0.0}, "PBEsol": {"Hf": -0.03, "O": 1.03, "Pb": 0.0}}, "isotopes": {"²⁰⁷Pb": {"I": "1/2", "γ/2π_MHz/T": 9.034, "natural_abundance_percent": 22.1, "tests_on_radicals": {"with s-like spin": {"all_electron_a_in_HSE06_MHz": 6962, "VASP's_error_percent": {"HSE06": 10, "r²SCAN": 14, "PBEsol": 14}}, "with pure p spin": {"all_electron_a_in_HSE06_MHz": 895, "VASP's_error_percent": {"HSE06": 6, "r²SCAN": 21, "PBEsol": 16}}, "VASP's_error_in_b_in_HSE06_percent": 4}}, "¹⁷O": {"I": "5/2", "γ/2π_MHz/T": -5.774, "Q_barn": -0.0256, "natural_abundance_percent": 0.038, "tests_on_radicals": {"with s-like spin": {"all_electron_a_in_HSE06_MHz": -275, "VASP's_error_percent": {"HSE06": 3, "r²SCAN": 15, "PBEsol": 6}}, "with pure p spin": {"all_electron_a_in_HSE06_MHz": -58.8, "VASP's_error_percent": {"HSE06": 5, "r²SCAN": 69, "PBEsol": 19}}, "VASP's_error_in_b_in_HSE06_percent": 2}}, "¹⁷⁷Hf": {"I": "7/2", "γ/2π_MHz/T": 1.728, "Q_barn": 3.37, "natural_abundance_percent": 18.6, "tests_on_radicals": {"with pure d spin": "none", "with s-like spin": {"all_electron_a_in_HSE06_MHz": 511, "VASP's_error_percent": {"HSE06": 10, "r²SCAN": 10, "PBEsol": 12}}, "VASP's_error_in_b_in_HSE06_percent": -7}}}, "about_the_shells": "No symmetry was imposed on the runs. The approximate point group has those of the crystal's operations that keep the nearby atoms within 0.07 Å (0.2 Å in a flexible network, if its bonds match), and the main spins and their couplings within 15%, in HSE06 or on a mesh if one was run. Spins and tensors are averaged over it, since the supercell and its k-point often have less symmetry than the defect. Where they split like nuclei by more than that, the group found is too low. A shell is the nuclei of one element that lie about as far from the defect's middle and whose principal values match within about 5% of the largest, by symmetry or by chance. Its values are their mean, and its place, neighbours and axis are those of one of them. Only the defect's own atoms, those with the most spin and the most strongly coupled are given, and none that lies nearly as close to the defect's image in the next cell. The values are for one frozen structure, whose spin can be gathered on fewer atoms than ESR finds. A real centre that hops or tunnels between like distortions shows their average, and one on another of the host's sites may differ.", "approximate_point_group": "C1", "shells": [{"nucleus": "²⁰⁷Pb", "count": 1, "role": "the defect's own", "place_Å": "0.00 0.00 0.00", "from_the_nearest_atom_with_the_most_spin_Å": 2.47, "neighbours": "7 O at 2.08 to 2.47 Å", "spin_on_each_atom": {"HSE06": -0.001, "DD-PBE0": -0.001, "r²SCAN": 0.0, "PBEsol": 0.002}, "spin_in_its_sphere_in_HSE06": {"s": -0.005, "p": -0.004, "d": 0.005}, "isotropic_a_MHz": {"HSE06": -488, "DD-PBE0": -463, "r²SCAN": -403, "PBEsol": -227}, "axial_b_MHz": {"HSE06": 1.86, "DD-PBE0": 1.82, "r²SCAN": 1.1, "PBEsol": 2.15}, "principal_values_in_HSE06_MHz": [-491, -490, -485], "axis_of_b_in_HSE06": "-0.25 0.06 0.97"}, {"nucleus": "¹⁷O", "count": 1, "role": "the one with the most spin in HSE06", "place_Å": "0.79 -0.76 2.21", "neighbours": "2 Hf at 2.07 to 2.11 Å, 1 O at 2.34 Å and 1 Pb at 2.47 Å", "spin_on_each_atom": {"HSE06": 0.543, "DD-PBE0": 0.533, "r²SCAN": 0.481, "PBEsol": 0.393}, "spin_in_its_sphere_in_HSE06": {"s": 0.01, "p": 0.457}, "isotropic_a_MHz": {"HSE06": -49.1, "DD-PBE0": -45.7, "r²SCAN": -70.9, "PBEsol": -25.5}, "core's_part_of_a_in_HSE06_MHz": 73.1, "axial_b_MHz": {"HSE06": -85.2, "DD-PBE0": -83.7, "r²SCAN": -75.6, "PBEsol": -59.4}, "principal_values_in_HSE06_MHz": [-220, 36.9, 35.3], "axis_of_b_in_HSE06": "-0.05 0.01 1.00", "quadrupole_coupling_eQVzz/h_MHz": {"HSE06": -10.5, "DD-PBE0": -10.3, "r²SCAN": -9.09, "PBEsol": -7.2}, "η_in_HSE06": 0.33}, {"nucleus": "¹⁷O", "count": 1, "place_Å": "0.40 -1.46 4.41", "from_the_nearest_atom_with_the_most_spin_Å": 2.34, "neighbours": "3 Hf at 2.11 to 2.15 Å and 1 O at 2.34 Å", "spin_on_each_atom": {"HSE06": 0.389, "DD-PBE0": 0.389, "r²SCAN": 0.371, "PBEsol": 0.328}, "spin_in_its_sphere_in_HSE06": {"s": 0.009, "p": 0.332}, "isotropic_a_MHz": {"HSE06": -49.7, "DD-PBE0": -46.9, "r²SCAN": -63.9, "PBEsol": -27.4}, "core's_part_of_a_in_HSE06_MHz": 53.6, "axial_b_MHz": {"HSE06": -62.7, "DD-PBE0": -62.6, "r²SCAN": -59.4, "PBEsol": -50.5}, "principal_values_in_HSE06_MHz": [-175, 13.5, 12.5], "axis_of_b_in_HSE06": "-0.32 -0.51 0.80", "quadrupole_coupling_eQVzz/h_MHz": {"HSE06": -6.31, "DD-PBE0": -6.33, "r²SCAN": -5.95, "PBEsol": -4.95}, "η_in_HSE06": 0.25}, {"nucleus": "¹⁷⁷Hf", "count": 1, "place_Å": "-0.49 -2.32 2.65", "from_the_nearest_atom_with_the_most_spin_Å": 2.07, "neighbours": "7 O at 2.06 to 2.22 Å", "spin_on_each_atom": {"HSE06": -0.018, "DD-PBE0": -0.017, "r²SCAN": -0.016, "PBEsol": -0.011}, "spin_in_its_sphere_in_HSE06": {"s": -0.001, "p": -0.001, "d": -0.018}, "isotropic_a_MHz": {"HSE06": -21.4, "DD-PBE0": -20.7, "r²SCAN": -19.5, "PBEsol": -15.1}, "axial_b_MHz": {"HSE06": 0.79, "DD-PBE0": 0.76, "r²SCAN": 0.68, "PBEsol": 0.45}, "principal_values_in_HSE06_MHz": [-22.8, -21.6, -19.8], "axis_of_b_in_HSE06": "0.77 -0.62 0.17"}, {"nucleus": "¹⁷⁷Hf", "count": 1, "place_Å": "2.56 0.39 2.27", "from_the_nearest_atom_with_the_most_spin_Å": 2.11, "neighbours": "7 O at 2.05 to 2.25 Å", "spin_on_each_atom": {"HSE06": -0.006, "DD-PBE0": -0.006, "r²SCAN": -0.007, "PBEsol": -0.005}, "spin_in_its_sphere_in_HSE06": {"p": -0.001, "d": -0.007}, "isotropic_a_MHz": {"HSE06": -13.6, "DD-PBE0": -13.2, "r²SCAN": -13.4, "PBEsol": -10.1}, "axial_b_MHz": {"HSE06": -0.57, "DD-PBE0": -0.55, "r²SCAN": -0.47, "PBEsol": -0.33}, "principal_values_in_HSE06_MHz": [-14.8, -13.3, -12.9], "axis_of_b_in_HSE06": "0.79 0.60 0.12"}, {"nucleus": "¹⁷O", "count": 1, "place_Å": "1.79 1.00 0.40", "from_the_nearest_atom_with_the_most_spin_Å": 2.71, "neighbours": "2 Hf at 2.07 to 2.12 Å and 1 Pb at 2.08 Å", "spin_on_each_atom": {"HSE06": 0.025, "DD-PBE0": 0.025, "r²SCAN": 0.026, "PBEsol": 0.025}, "spin_in_its_sphere_in_HSE06": {"s": 0.001, "p": 0.023}, "isotropic_a_MHz": {"HSE06": -2.68, "DD-PBE0": -2.53, "r²SCAN": -3.42, "PBEsol": -2.01}, "core's_part_of_a_in_HSE06_MHz": 3.75, "axial_b_MHz": {"HSE06": -4.67, "DD-PBE0": -4.7, "r²SCAN": -4.78, "PBEsol": -4.36}, "principal_values_in_HSE06_MHz": [-12.0, 2.06, 1.93], "axis_of_b_in_HSE06": "0.58 0.72 -0.39", "quadrupole_coupling_eQVzz/h_MHz": {"HSE06": -5.18, "DD-PBE0": -5.13, "r²SCAN": -4.86, "PBEsol": -4.65}, "η_in_HSE06": 0.49}, {"nucleus": "¹⁷⁷Hf", "count": 1, "place_Å": "-0.89 -0.02 5.26", "from_the_nearest_atom_with_the_most_spin_Å": 3.56, "neighbours": "7 O at 2.05 to 2.25 Å", "spin_on_each_atom": {"HSE06": -0.005, "DD-PBE0": -0.005, "r²SCAN": -0.006, "PBEsol": -0.004}, "spin_in_its_sphere_in_HSE06": {"d": -0.005}, "isotropic_a_MHz": {"HSE06": -9.67, "DD-PBE0": -9.53, "r²SCAN": -10.3, "PBEsol": -8.83}, "axial_b_MHz": {"HSE06": 0.46, "DD-PBE0": 0.47, "r²SCAN": 0.41, "PBEsol": 0.39}, "principal_values_in_HSE06_MHz": [-10.6, -9.7, -8.75]}, {"nucleus": "¹⁷O", "count": 1, "place_Å": "-0.10 -0.77 7.08", "from_the_nearest_atom_with_the_most_spin_Å": 4.95, "neighbours": "3 Hf at 2.05 to 2.12 Å", "spin_on_each_atom": {"HSE06": 0.021, "DD-PBE0": 0.023, "r²SCAN": 0.037, "PBEsol": 0.048}, "spin_in_its_sphere_in_HSE06": {"s": 0.001, "p": 0.019}, "isotropic_a_MHz": {"HSE06": -2.84, "DD-PBE0": -2.74, "r²SCAN": -5.55, "PBEsol": -2.66}, "core's_part_of_a_in_HSE06_MHz": 3.19, "axial_b_MHz": {"HSE06": -3.81, "DD-PBE0": -4.02, "r²SCAN": -6.21, "PBEsol": -7.57}, "principal_values_in_HSE06_MHz": [-10.4, 1.09, 0.84], "axis_of_b_in_HSE06": "-0.35 0.63 0.69", "quadrupole_coupling_eQVzz/h_MHz": {"HSE06": 0.65, "DD-PBE0": 0.65, "r²SCAN": 0.76, "PBEsol": 0.81}, "η_in_HSE06": 0.68}], "agreement_between_methods": {"about": "Each is against HSE06. The overlap is 1 − Σ|s − s′|/Σ(|s| + |s′|) over all atoms, and is 1 where their spins are the same. The counts and the mean are over the shells above that have a principal value of 5 MHz or more in HSE06, and the mean is of the changes' sizes, in the principal value whose axis lies nearest to that of HSE06's largest. DD-PBE0 has nearly HSE06's share of exact exchange in this host, so their agreement is little test.", "DD-PBE0": {"overlap_of_the_atoms'_spins": 0.99, "shells_with_the_same_sign_of_a": "8 of 8", "same_strongest_shell": true, "mean_change_in_the_largest_principal_value_percent": 3}, "r²SCAN": {"overlap_of_the_atoms'_spins": 0.92, "shells_with_the_same_sign_of_a": "8 of 8", "same_strongest_shell": true, "mean_change_in_the_largest_principal_value_percent": 15}, "PBEsol": {"overlap_of_the_atoms'_spins": 0.8, "shells_with_the_same_sign_of_a": "8 of 8", "same_strongest_shell": true, "mean_change_in_the_largest_principal_value_percent": 33}}, "host_crystal": {"space_group": "P2_1/c", "primitive_cell_Å": ["5.1136 0.0000 -0.0068", "0.0000 5.1816 0.0000", "-0.8647 0.0000 5.2237"], "supercell_matrix": [[-1, 2, -1], [1, 2, 1], [2, -1, -1]], "nearest_image_Å": 12.4}, "run_times": ["a rough start in PBEsol or PBEsol+U, an HSE06 relaxation, and the couplings in HSE06 and then in the three other methods, in VASP (144 atoms): 7,219 s on 16 vCPUs (Intel Xeon)."]}